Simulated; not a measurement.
{"formula": "SrMoON2", "space_group": "Pmc2_1", "property": "effective masses", "method": {"name": "r²SCAN without spin–orbit coupling or phonons, as the bare bands' conductivity masses, averaged over each edge's carriers at 300 K", "program": "The DFT code and BoltzTraP2 26.3.1"}, "notes": ["A carrier's mass is the harmonic mean over directions.", "The distance to the next band is the least at one k-point, among the states within 0.1 eV of the edge.", "Coordinates of k are in the reciprocal axes of the conventional cell."], "caution": "Some of these results are doubtful; see the notes after them.", "structure": {"cell": {"a": 3.722, "b": 6.117, "c": 5.998}, "sites": [["Sr", "2a", 0, 0.1788, 0], ["Mo", "2b", 0.5, 0.3084, 0.5], ["O", "2b", 0.5, 0.0732, 0.7069], ["N", "2a", 0, 0.2495, 0.4242], ["N", "2b", 0.5, 0.4573, 0.1677]], "relaxed_in": "r²SCAN", "starting_structure": "a calculated one from the Open Quantum Materials Database"}, "values": {"electron_mass_mₑ": 0.8, "electron_masses_by_direction_mₑ": {"along a": 0.4, "along c": 0.94, "along b": 5.1}, "electron_density_of_states_mass_mₑ": 1.3, "effective_density_of_conduction_states_at_300_K_per_cm3": 3.5e+19, "conduction_bottom_at": "Γ", "distance_to_the_next_conduction_band_eV": 0.74, "hole_mass_mₑ": 1.3, "hole_masses_by_direction_mₑ": {"along a": 1.2, "along c": 1.3, "along b": 1.3}, "hole_density_of_states_mass_mₑ": 3.4, "effective_density_of_valence_states_at_300_K_per_cm3": 1.6e+20, "valence_top_at": "near k = (0.5, 0.5, 0.45)", "distance_to_the_next_valence_band_eV": 0.0}, "ground_state": {"method": "r²SCAN", "program": "dft", "energy_above_hull_meV_per_atom": 29, "magnetic_order": "none"}, "notes_on_the_results": {"notes": ["The gap of these bands, 0.83 eV, is well under HSE06's with spin–orbit coupling, 1.41, so their edges may be other states than the real ones, or have other shapes.", "The remaining notes are on the crystal's structure and ground state.", "At its size, the gap in r²SCAN is typically 20 to 40% too narrow, by our tests, and can be under half the real one."], "on_the_method": {"known_error": "These bands' gap is far from HSE06's, which our tests don't cover, and a light band's mass can then be off by a factor of two or more."}}, "run_times": {"this_property": ["r²SCAN single point with band energies, 2 runs (10 atoms, 160 k-points): 15 s (bands at 1 k-point) and 28 s (bands at 81 k-points) on 4 vCPUs (Intel Xeon).", "r²SCAN single point with band energies, 5 runs (10 atoms, 160 k-points): from 5 s (bands at 320 k-points) to 11 s (bands at 160 k-points) on 16 vCPUs, summing to 42 s.", "BoltzTraP2, band interpolation and Boltzmann transport (10 atoms, 3 bands, 735 irreducible k-points): 33 s on 4 vCPUs (AMD EPYC).", "Together these used 16 vCPU-minutes."]}}